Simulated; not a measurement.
{"title": "Ga(CH₃)₃(g) → Ga(CH₃)₂* + CH₃*, at two bonded surface atoms (bare Ga and bare N) on GaN(10-10), with one Mg atom in the nearest like top site that isn't bonded to the site", "sort": "dissociative adsorption", "process": "epitaxy on GaN from the vapour, or its doping, pretreatment or contamination", "equation": "Ga(CH₃)₃(g) → Ga(CH₃)₂* + CH₃*", "surface": "GaN(10-10), with one Mg atom in the nearest like top site that isn't bonded to the site: the unreconstructed m-plane. It is clean. The site is two bonded surface atoms (Ga and N), which are bare. In the equation, * marks a group on the surface.", "molecules": ["trimethylgallium"], "series": [{"series": "dissociative adsorption, as a guest atom changes (reaction: Ga(CH₃)₃(g) → Ga(CH₃)₂* + CH₃*; crystal: GaN; face: (10-10); cover of the other sites: none; at two bonded surface atoms (bare Ga and bare N))", "what_changes": "a guest atom", "here": "with one Mg atom in the nearest like top site that isn't bonded to the site"}, {"series": "dissociative adsorption, as the reaction changes (crystal: GaN; face: (10-10); cover of the other sites: none; a guest atom: with one Mg atom in the nearest like top site that isn't bonded to the site; at two bonded surface atoms (bare Ga and bare N))", "what_changes": "the reaction", "here": "Ga(CH₃)₃(g) → Ga(CH₃)₂* + CH₃*"}], "method": {"slab": "The slab has 6 atomic layers, and was built at the bulk's r²SCAN+rVV10 lattice constants. Its lowest two layers are held, as is the underside's ending of H. The top's reconstruction and cover were chosen, and weren't tested against others. For this record DFT relaxed all but the 48 held atoms of the slab's 112 (Ga₄₇MgN₄₈H₁₆), in a periodic cell of 12.71 by 10.35 Å at 90° (1.32 nm²) that is 25 Å high.", "dft": "Plane-wave PAW DFT in our DFT code, with a cutoff of 510 eV (around which the plane waves fade out), a 2×2 mesh of k-points shifted from Γ by 0.5 and 0.5 of a step, Gaussian smearing of 0.02 eV and a dipole correction. Each gas is one molecule in a box, at the same cutoff. Structures were converged on r²SCAN+rVV10's own forces, to 0.03 eV/Å unless a doubt says otherwise, by our optimiser, in which a learned potential only chooses the next point. Each energy is then a single point with a search for lower electronic states, magnetic ones included. The values in HSE06-D3(BJ), rev-vdW-DF2 and RPBE are such single points on r²SCAN+rVV10's structures, and not those methods' own minima or saddles. RPBE has no dispersion term, so can put a state that dispersion binds, as it does a large adsorbed molecule, far too high.", "search": "Paths were searched with the potential PET-MAD (PET-MAD-S 1.6, learned from r²SCAN without spin), with D3(BJ) added. From 2 choices of reacting atoms it relaxed 103 poses with the bonds half made, tried to climb from 16 of them to saddles, and drove the bonds from 10 other starts, and found 6 paths, repeats included. The choices were of these sorts: Ga(CH₃)₂ goes to the Ga atom and CH₃ to the N atom; Ga(CH₃)₂ goes to the N atom and CH₃ to the Ga atom. 3 of the lowest paths were then tried in DFT. The record gives one that runs downhill from the gas if there is one, and otherwise the lowest, preferring those without side reactions. Each saddle has a negative curvature in DFT, and was followed down on both sides. A lower path, or another reaction altogether, may exist. Any barrier between the gas and the path's start wasn't searched for in DFT.", "zero_point_terms": "They are harmonic, from the vibrations of 19 atoms at and around the reacting bonds, with all the others held. Each is for r²SCAN+rVV10's own states, and needn't suit a method whose value is between others.", "warnings": "The optimiser's points go through the program's interface for dynamics, which can warn of a trajectory's energy whenever the search jumps to an unrelated structure. A real change of electronic state at a given structure shows against its single point, and is then listed as a doubt."}, "known_errors": ["This sort of step missed our check against measurements. Against 3 measured activation energies of hydrides' and HCl's sticking on Si(001) and Ge(001), with zero-point terms added and the lowest of our mechanisms for each, r²SCAN+rVV10 was off by 0.33 eV on average (98% of their mean size), and too low in each. On the same structures the error was 0.26 eV (77%) in HSE06-D3(BJ), 0.21 eV (62%) in rev-vdW-DF2, 0.19 eV (57%) in RPBE. An apparent activation energy of sticking is only a rough measure of the saddle's energy from the gas.", "In 94 random steps of this kind, a second search with two to four times the tries found a path more than 0.1 eV lower, or one with no barrier, in 6, where barriers averaged 1.0 eV. Six slower ones hadn't ended, and neither search can find a mechanism that wasn't among its routes.", "On our structures, mostly of non-metals, VASP's single points repeated 133 of r²SCAN+rVV10's barriers to 0.008 eV on average (1% of their mean size), and 159 reaction energies to 0.012 eV (1%). A finer k-mesh moved such values by under 0.01 eV on average (under 1%), and by 0.17 eV at most.", "Energies are electronic ones, extrapolated to no smearing, with no zero-point, thermal or entropy terms and no spin–orbit coupling. They hold for this slab and coverage, and the slab's size wasn't varied for this case."], "doubts": ["Some of these results are doubtful; see the notes after them."], "reacting_bonds": {"site_and_mechanism": "Ga(CH₃)₂ goes to the N atom and CH₃ to the Ga atom", "bonds_to_form": ["Ga113–N6", "C114–Ga2"], "bonds_to_break": ["Ga113–C114"]}, "outcome": "One saddle was found on the path.", "values": [{"quantity": "barrier", "definition": "The energy of the saddle less that of the path's start.", "eV": {"r²SCAN+rVV10": 0.06, "HSE06-D3(BJ)": 0.05, "rev-vdW-DF2": 0.04, "RPBE": 0.01}, "agreement": "The slab's 3 methods with dispersion span 0.02 eV.", "zero_point_term_to_add_eV": {"r²SCAN+rVV10": -0.01}}, {"quantity": "saddle's energy from the gas", "definition": "The energy of the saddle less that of the reactants apart. It's negative where the saddle lies below the gas's level.", "eV": {"r²SCAN+rVV10": -1.81, "HSE06-D3(BJ)": -1.94, "rev-vdW-DF2": -1.49, "RPBE": -0.42}, "agreement": "The slab's 3 methods with dispersion agree on the sign, and span 0.45 eV, or 25% of r²SCAN+rVV10's value. RPBE, without dispersion, has the same sign as r²SCAN+rVV10.", "zero_point_term_to_add_eV": {"r²SCAN+rVV10": 0.04}}, {"quantity": "reverse barrier", "definition": "The energy of the saddle less that of the path's end.", "eV": {"r²SCAN+rVV10": 0.6, "HSE06-D3(BJ)": 0.62, "rev-vdW-DF2": 0.66, "RPBE": 0.66}, "agreement": "The slab's 3 methods with dispersion span 0.06 eV, or 10% of r²SCAN+rVV10's value.", "zero_point_term_to_add_eV": {"r²SCAN+rVV10": -0.02}}, {"quantity": "adsorption energy", "definition": "The energy of the path's start less that of the reactants apart. It's negative where the gas binds, before it reacts. Only places near the reacting sites were searched.", "eV": {"r²SCAN+rVV10": -1.87, "HSE06-D3(BJ)": -2.0, "rev-vdW-DF2": -1.53, "RPBE": -0.43}, "agreement": "The slab's 3 methods with dispersion agree on the sign, and span 0.47 eV, or 25% of r²SCAN+rVV10's value. RPBE, without dispersion, has the same sign as r²SCAN+rVV10.", "zero_point_term_to_add_eV": {"r²SCAN+rVV10": 0.05}}, {"quantity": "reaction energy", "definition": "The energy of the path's end less that of the reactants apart. It's negative where the step releases energy. The product is the minimum in which this path ends, and may not be the lowest.", "eV": {"r²SCAN+rVV10": -2.41, "HSE06-D3(BJ)": -2.56, "rev-vdW-DF2": -2.15, "RPBE": -1.08}, "agreement": "The slab's 3 methods with dispersion agree on the sign, and span 0.41 eV, or 17% of r²SCAN+rVV10's value. RPBE, without dispersion, has the same sign as r²SCAN+rVV10.", "zero_point_term_to_add_eV": {"r²SCAN+rVV10": 0.05}}], "rate_constants": {"about": "log₁₀ of rates in s⁻¹ over one saddle at one site, by harmonic transition-state theory. Each takes its method's energies, and r²SCAN+rVV10's quantum vibrations of the atoms that the zero-point terms cover, with those under 50 cm⁻¹ raised to that. The spread is that of the methods with dispersion. It isn't the whole error, since tunnelling, other paths, anharmonic motion and the other atoms' entropy are left out. None is given where a barrier is too low for the theory, or from a molecule that the method binds by under 3kT. They haven't been checked against measurements, and aren't rates of growth or etching.", "tables": [{"of": "From the gas over the saddle. It's for a free site and an ideal gas at 1 Torr, and holds while adsorbed molecules mostly desorb again. None is given where they would mostly fill the site.", "rates": [{"celsius": 1100, "log10_per_second": {"r²SCAN+rVV10": null, "HSE06-D3(BJ)": null, "rev-vdW-DF2": 4.4, "RPBE": 0.5}}]}, {"of": "From the path's start over the saddle. The molecule can desorb instead, so this doesn't rank gases by how readily they react.", "rates": [{"celsius": 700, "log10_per_second": {"r²SCAN+rVV10": 12.4, "HSE06-D3(BJ)": 12.4, "rev-vdW-DF2": null, "RPBE": null}}, {"celsius": 900, "log10_per_second": {"r²SCAN+rVV10": 12.4, "HSE06-D3(BJ)": 12.5, "rev-vdW-DF2": null, "RPBE": null}}, {"celsius": 1100, "log10_per_second": {"r²SCAN+rVV10": 12.5, "HSE06-D3(BJ)": 12.5, "rev-vdW-DF2": null, "RPBE": null}}]}, {"of": "Backwards from the path's end over the saddle.", "rates": [{"celsius": 700, "log10_per_second": {"r²SCAN+rVV10": 8.8, "HSE06-D3(BJ)": 8.7, "rev-vdW-DF2": 8.4, "RPBE": 8.5}, "spread_in_decades": 0.4}, {"celsius": 900, "log10_per_second": {"r²SCAN+rVV10": 9.3, "HSE06-D3(BJ)": 9.2, "rev-vdW-DF2": 9.0, "RPBE": 9.0}, "spread_in_decades": 0.3}, {"celsius": 1100, "log10_per_second": {"r²SCAN+rVV10": 9.6, "HSE06-D3(BJ)": 9.6, "rev-vdW-DF2": 9.4, "RPBE": 9.4}, "spread_in_decades": 0.2}]}]}, "notes": ["In the potential, 2 of the 6 paths that were found reached the product with no saddle."], "states": {"about": "All of these are r²SCAN+rVV10's, unless a key names another method. An atom's number is its place in the cell, and a bonded neighbour is any atom within about 1.3 times the sum of the covalent radii, which at a saddle can be a mere contact. Energies count from the surface before the step, with any arriving gas far away. An imaginary wavenumber is from DFT's curvature along a direction that the optimiser's model gave, so its size is a lower limit. Atoms' moments are Hirshfeld's. A slab's gap and edges are those of the whole thin slab at its k-points, surface states and underside included, so they aren't the material's own. Those points omit Γ, so they can overstate even the slab's gap, and serve only to compare states. Where a molecule has no bound empty level, its LUMO is a state of its box. The dipole is the whole cell's, and is positive where its positive end is on top.", "in_order": [{"state": "the surface before the step", "is": "a minimum", "bonded_neighbours_Å": {"Ga2": "N6 1.82, N22 1.86, N23 1.90", "N6": "Ga2 1.82, Ga26 1.88, Ga27 1.89"}, "bader_charges_e": {"Ga2": 1.54, "N6": -1.6}, "moments_muB": {"cell": 1.0, "N5": 0.77}, "gap_eV": {"r²SCAN+rVV10": 1.1, "HSE06-D3(BJ)": 2.04}, "band_edges_from_the_vacuum_eV": {"r²SCAN+rVV10": {"highest_filled": -5.61, "lowest_empty": -4.51}, "HSE06-D3(BJ)": {"highest_filled": -5.99, "lowest_empty": -3.95}}, "dipole_e_Å": 0.39}, {"state": "the arriving gas", "is": "a molecule of GaC₃H₉", "lengths_Å": {"Ga113–C114": 1.96}, "bonded_neighbours_Å": {"Ga113": "C118 1.96, C114 1.96, C122 1.96", "C114": "H116 1.09, H117 1.09, H115 1.09, Ga113 1.96"}, "bader_charges_e": {"Ga113": 1.31, "C114": -0.41}, "homo_lumo_gap_eV": {"r²SCAN+rVV10": 5.45, "HSE06-D3(BJ)": 6.18}}, {"state": "the path's start", "is": "a minimum", "energy_eV": -1.87, "lengths_Å": {"Ga113–N6": 2.06, "C114–Ga2": 3.34, "Ga113–C114": 2.05}, "bonded_neighbours_Å": {"Ga2": "N22 1.84, N6 1.86, N23 1.87", "N6": "Ga2 1.86, Ga26 1.92, Ga27 1.93, Ga113 2.06", "Ga113": "C122 1.99, C118 1.99, C114 2.05, N6 2.06", "C114": "H115 1.09, H116 1.10, H117 1.11, Ga113 2.05, Mg1 2.64"}, "bader_charges_e": {"Ga2": 1.59, "N6": -1.64, "Ga113": 1.39, "C114": -0.43, "sum over the atoms from the gas": -0.14}, "moments_muB": {"cell": 1.0, "N5": 0.76}, "gap_eV": {"r²SCAN+rVV10": 1.24, "HSE06-D3(BJ)": 2.19}, "dipole_e_Å": 0.27, "other_bonds_since_the_reactants": "Mg1–C114 formed"}, {"state": "the saddle", "is": "a saddle", "energy_eV": -1.81, "lengths_Å": {"Ga113–N6": 2.04, "C114–Ga2": 2.78, "Ga113–C114": 2.1}, "angles_deg": {"C114–Ga113–N6": 102, "Ga113–C114–Ga2": 70}, "imaginary_wavenumber_per_cm": 57, "bonded_neighbours_Å": {"Ga2": "N22 1.84, N6 1.87, N23 1.89", "N6": "Ga2 1.87, Ga27 1.91, Ga26 1.92, Ga113 2.04", "Ga113": "C122 1.97, C118 1.99, C114 2.10, N6 2.04", "C114": "H115 1.10, H117 1.10, H116 1.11, Ga113 2.10"}, "bader_charges_e": {"Ga2": 1.61, "N6": -1.66, "Ga113": 1.39, "C114": -0.47, "sum over the atoms from the gas": -0.13}, "moments_muB": {"cell": 1.0, "N5": 0.76}, "gap_eV": {"r²SCAN+rVV10": 1.25, "HSE06-D3(BJ)": 2.21}, "dipole_e_Å": 0.24, "other_bonds_since_the_reactants": "Mg1–H116 formed"}, {"state": "the path's end", "is": "a minimum", "energy_eV": -2.41, "lengths_Å": {"Ga113–N6": 1.9, "C114–Ga2": 1.98, "Ga113–C114": 3.01}, "bonded_neighbours_Å": {"Ga2": "N22 1.92, N23 1.97, N6 2.01, C114 1.98", "N6": "Ga113 1.90, Ga26 1.92, Ga27 1.93, Ga2 2.01", "Ga113": "N6 1.90, C122 1.95, C118 1.96", "C114": "H117 1.09, H115 1.10, H116 1.10, Ga2 1.98"}, "bader_charges_e": {"Ga2": 1.57, "N6": -1.67, "Ga113": 1.38, "C114": -0.45, "sum over the atoms from the gas": 0.1}, "moments_muB": {"cell": 1.0, "N5": 0.75}, "gap_eV": {"r²SCAN+rVV10": 1.08, "HSE06-D3(BJ)": 2.0}, "dipole_e_Å": 0.53}]}, "structures": {"about": "Positions in Å of the reacting groups and the atoms that hold them, with the vacuum along +z. The slab is periodic in its plane, so two bonded atoms may be printed a cell apart. The minima and saddles are r²SCAN+rVV10's.", "the path's start": "Mg1 1.63 2.48 14.06; Ga2 4.78 2.65 13.56; N6 4.75 4.48 13.90; N22 3.22 1.89 12.96; N23 6.40 1.90 12.98; Ga26 3.19 5.15 13.01; Ga27 6.37 5.14 13.08; Ga113 4.53 4.40 15.94; C114 2.89 3.21 16.26; H115 2.80 3.00 17.33; H116 1.95 3.69 15.97; H117 3.01 2.21 15.81; C118 4.29 6.35 16.32; H119 4.34 6.64 17.37; H120 5.12 6.88 15.83; H121 3.34 6.72 15.92; C122 6.12 3.42 16.61; H123 6.04 3.25 17.69; H124 6.21 2.42 16.16; H125 7.05 3.96 16.41", "the saddle": "Mg1 1.63 2.43 14.03; Ga2 4.74 2.66 13.65; N6 4.77 4.51 13.89; N22 3.22 1.89 12.93; N23 6.36 1.92 13.02; Ga26 3.19 5.15 13.01; Ga27 6.37 5.14 13.07; Ga113 4.49 4.41 15.91; C114 3.44 2.60 16.11; H115 3.58 2.43 17.19; H116 2.36 2.81 16.03; H117 3.65 1.61 15.68; C118 3.26 5.90 16.35; H119 2.98 5.90 17.41; H120 3.72 6.88 16.16; H121 2.34 5.83 15.77; C122 6.22 4.19 16.82; H123 6.07 4.20 17.91; H124 6.69 3.23 16.57; H125 6.94 4.97 16.57", "the path's end": "Mg1 1.60 2.42 13.93; Ga2 4.77 2.56 14.01; N6 4.76 4.56 13.93; N22 3.28 1.93 12.98; N23 6.34 1.94 13.00; Ga26 3.18 5.13 13.00; Ga27 6.38 5.12 13.03; Ga113 4.71 5.12 15.75; C114 4.78 2.12 15.95; H115 5.72 2.43 16.43; H116 3.96 2.57 16.50; H117 4.70 1.03 16.06; C118 2.94 5.54 16.50; H119 2.85 5.15 17.51; H120 2.86 6.63 16.57; H121 2.11 5.17 15.89; C122 6.36 5.59 16.68; H123 6.29 5.35 17.74; H124 7.23 5.11 16.23; H125 6.48 6.68 16.61"}, "notes_on_the_results": {"doubts": ["Another proposed path, which might be lower, came to nothing in DFT. The path has a hump, at which no saddle was found."]}, "run_times": ["relaxations with the learned potential PET-MAD and D3(BJ) (112 atoms): 35 s on 8 vCPUs (AMD EPYC).", "search for the step's paths with the learned potential PET-MAD and D3(BJ) (125 atoms): 3,372 s on 16 vCPUs (AMD EPYC).", "r²SCAN+rVV10 relaxation in our DFT code, with the learned potential PET-MAD choosing the steps, 3 runs (112 to 125 atoms): 339 to 958 s each on 16 vCPUs (AMD EPYC).", "r²SCAN+rVV10 single point in our DFT code, with a search for lower electronic states, 6 runs (112 to 125 atoms): 175 to 479 s each on 16 vCPUs (AMD EPYC, Intel Xeon, Intel Xeon Platinum 8375C).", "r²SCAN+rVV10 relaxation of a molecule in our DFT code, with the learned potential PET-MAD choosing the steps (13 atoms): 19 s on 8 vCPUs (AMD EPYC).", "r²SCAN+rVV10 single point of a molecule in our DFT code, with a search for lower electronic states (13 atoms): 30 s on 8 vCPUs (AMD EPYC).", "r²SCAN+rVV10 search for saddles and their ends in our DFT code, with the learned potential PET-MAD choosing the steps (125 atoms): 14,076 s on 16 vCPUs (AMD EPYC).", "rev-vdW-DF2 single point of a molecule in our DFT code, with a search for lower electronic states (13 atoms): 15 s on 8 vCPUs (AMD EPYC).", "RPBE single point of a molecule in our DFT code, with a search for lower electronic states (13 atoms): 14 s on 8 vCPUs (AMD EPYC).", "HSE06-D3(BJ) single point of a molecule in our DFT code, with a search for lower electronic states (13 atoms): 25 s on 8 vCPUs (AMD EPYC).", "rev-vdW-DF2 single point in our DFT code, with a search for lower electronic states (112 atoms): 162 s on 16 vCPUs (AMD EPYC).", "RPBE single point in our DFT code, with a search for lower electronic states (112 atoms): 348 s on 16 vCPUs (Intel Xeon).", "HSE06-D3(BJ) single point in our DFT code, with a search for lower electronic states (112 atoms): 27 s on one H100.", "rev-vdW-DF2 single points on 3 structures in our DFT code, with a search for lower electronic states (125 atoms): 618 s on 16 vCPUs (AMD EPYC).", "RPBE single points on 3 structures in our DFT code, with a search for lower electronic states (125 atoms): 294 s on 16 vCPUs (AMD EPYC).", "HSE06-D3(BJ) single points on 3 structures in our DFT code, with a search for lower electronic states (125 atoms): 74 s on one H100.", "r²SCAN+rVV10 force constants by finite differences in our DFT code, 4 runs (112 to 125 atoms): 893 to 3,890 s each on 16 vCPUs (AMD EPYC).", "r²SCAN+rVV10 force constants by finite differences in our DFT code (13 atoms): 217 s on 8 vCPUs (AMD EPYC)."]}